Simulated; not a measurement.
{"formula": "SrCaZnGa", "space_group": "Amm2", "property": "optical response and colour of a metal", "method": {"name": "r²SCAN", "program": "dft", "known_error": "In our tests on 21 metals, its reflectance near 633 nm missed the measured one by 4 percentage points in the median, but by 19 to 28 in copper, TiN and AuAl₂, and in an earlier test by 38 in VN."}, "notes": ["The spectrum is that of independent particles, without local fields or spin–orbit coupling. The free electrons' damping isn't calculated, but taken as 0.1 eV. The transitions between bands are smeared by 0.1 eV, and their lifetimes, which would smooth peaks and dips, are left out.", "A reflectance is a flat surface's at normal incidence, and the colour is that of its mirror reflection in daylight. They and ε are means over polarisations. The film is free-standing and has that mean ε, and the sunlight is AM1.5G. The sphere is far smaller than the wavelength, and a value for a range is a mean over photon energy. The dip is the lowest clear local minimum from 390 to 750 nm, and its place is only rough.", "The lowest plasmon is taken as the first energy at which ε₁ rises through zero with an ε₂ under 2, or under 5 if that zero is sharp. The strongest peak of energy loss can lie far higher. Over 8 eV ε₁ often grazes zero, so the plasmon can be many eV wide, and another zero could have counted. Its energy hasn't been tested against measurement."], "structure": {"cell": {"a": 4.545, "b": 4.162, "c": 12.028}, "sites": [["Sr", "2a", 0, 0, 0], ["Ca", "2b", 0.5, 0, 0.2876], ["Zn", "2b", 0.5, 0, 0.5982], ["Ga", "2a", 0, 0, 0.7144]], "relaxed_in": "r²SCAN", "starting_structure": "a calculated one from the Alexandria database"}, "values": {"unscreened_plasma_energy_of_free_electrons_eV": 3.42, "least_unscreened_plasma_energy_over_polarisations_eV": 2.16, "polarisation_of_plasmon_and_onset": "along b", "lowest_plasmon_eV": 10.63, "interband_onset_eV": null, "reflectance_percent": {"450 nm": 52, "550 nm": 50, "633 nm": 64, "650 nm": 64}, "permittivity_at_633_nm": {"ε1": -7.7, "ε2": 9.7}, "dip_in_reflectance": {"wavelength_nm": 520, "reflectance_percent": 48}, "interband_ε2": {"0.5 eV": 43, "0.75 eV": 37, "1 eV": 28, "1.25 eV": 27, "1.5 eV": 20, "2 eV": 8.8, "3 eV": 5.8, "5 eV": 4.5}, "plasmonic_quality_−ε1/ε2_at_633_nm": 0.79, "colour_CIELAB": {"L*": 78, "a*": 9, "b*": 1, "C*": 9}, "sunlight_absorbed_by_an_opaque_piece_percent": 39, "daylight_through_a_10_nm_film_percent": 44, "width_of_hyperbolic_range_eV": 0.0, "absorption_of_a_small_sphere_in_water_um2_per_um3": {"400 to 700 nm": 34, "700 to 1350 nm": 5.9}, "mean_interband_ε2_from_800_to_2500_nm": 30}, "ground_state": {"method": "r²SCAN", "program": "dft", "energy_above_hull_meV_per_atom": 48, "magnetic_order": "none"}, "notes_on_the_results": {"notes": ["The free electrons' plasma energy is 3.42 eV (3.1 along a, 4.6 along b and 2.2 along c). The plasmon is given for light polarised along b, where the crystal conducts best. That polarisation's ε₁ first rises through zero at 4.24 eV, but with an ε₂ of 3.1 that is too damped to count as a plasmon. With such a loss a zero counts only if its width is under a fifth of its energy, and this one's width is 1.35 eV. The lowest zero that is sharp, or has little loss, is the plasmon at 10.63 eV.", "For light polarised along b, the ε₂ of the transitions between bands is already over 1 at 0.3 eV, the lowest energy that is looked at, so no onset is given. A clear window, in which it stays under 1 just above the plasmon, is looked for only where the plasmon lies under 5 eV.", "At 633 nm, by axis, ε is −6.0 + 7.5i along a, −9.6 + 7.7i along b and −7.4 + 14i along c. Depending on the polarisation, it reflects 60% along a, 70% along b and 61% along c, a contrast of 11 points by the unrounded values.", "The absorption of a small sphere of it in water has no strong, clear peak between 0.5 and 5 eV, but rises to 91 μm² per μm³ by 5 eV. The sphere's plasmon needs ε₁ near −3.5 and a small ε₂.", "From 3.73 eV to 5.08 eV, ε₁ is negative for one polarisation and positive for another, and that is the widest of several such stretches. But to count as hyperbolic it has to be larger in size than ε₂ in both, and no such range is 0.05 eV wide. Within that stretch it comes nearest at 4.40 eV, where ε is −0.95 + 4.4i along a, 0.65 + 3.5i along b and −0.10 + 5.8i along c."]}, "run_times": {"this_property": ["r²SCAN single point with independent-particle optics (4 atoms, 540 k-points, 270-point k-mesh for the optics, 66 bands, k·p interpolation between the k-points): 94 s on 4 vCPUs (Intel Xeon)."]}}